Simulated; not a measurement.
{"formula": "NiFe5(PO4)6", "space_group": "P1", "property": "orbital make-up of the electronic states", "method": {"name": "r²SCAN+U (U = 2.4 eV on Ni and 2.5 eV on Fe), with Löwdin's projections of the states", "program": "our DFT code", "known_error": "In our tests on eleven compounds of Cr to Ni, VASP's U, which acts on other orbitals than our DFT code's, gave the d states 1 to 9 points more of the valence edge, in one made the lowest empty state another band's, and moved the d states' centre up by up to 0.4 eV and the anion's p down by up to 0.6 in the five where those were compared, while another choice of orbitals often changes a share by 10 to 60% of itself."}, "notes": ["Our DFT code projects the states on free atoms' orbitals, made orthogonal by Löwdin's method, and our own script averages over energy, so counts and shares are approximate.", "A shell's centre is the mean energy of the middle 80% of its filled states, over all its element's atoms, and its marks are the means around their 10% and 90% points. Its count includes its share of the bonds, so a formally empty shell has one too.", "What a shell has below the lowest energy that is counted, as in the 2s bands of N, O and F, is left out, so its count can be short.", "Energies are from the valence-band top, and states are counted down to −12 eV. A shell may have gaps between its marks, so its centre is a mean and needn't be a level. Weight in a distant band can pull a mark far out, and the centre too.", "The U lowers the filled states of the shell that it acts on and raises the empty ones, so these figures depend on its size.", "The shares of the highest filled and the lowest empty state are means over any states that are degenerate with them. Those within 0.3 eV can differ, since a flatter band nearby can outweigh that state.", "The rest of the states lies in shells that aren't named, such as most elements' outer s, or in no orbital, as between the atoms. Most metals' empty p shells aren't projected on, so their neighbours' counts and shares take in part of that weight.", "The remaining notes are on the crystal's structure and ground state.", "A non-collinear magnetic order, of which none was calculated, may be lower.", "In our tests on oxides, the gap in r²SCAN with a U missed measured ones by 0.5 eV on average, and was about as often too wide as too narrow.", "r²SCAN+U can choose the wrong magnetic order, or give one to a crystal that really has none.", "With a U, an order of the d orbitals can distort a crystal far more than it really does."], "caution": "The crystal's structure or ground state is in some doubt; see the notes after the results.", "values": {"filled_shells": {"Ni 3d": {"electrons_per_atom": 8.0, "centre_eV": -3.46, "lower_mark_eV": -6.4, "upper_mark_eV": -1.0}, "Fe 3d": {"electrons_per_atom": 5.6, "centre_eV": -6.04, "lower_mark_eV": -8.0, "upper_mark_eV": -2.1}, "P 3p": {"electrons_per_atom": 1.0, "centre_eV": -5.2, "lower_mark_eV": -7.4, "upper_mark_eV": -2.4}, "O 2p": {"electrons_per_atom": 5.1, "centre_eV": -3.03, "lower_mark_eV": -7.1, "upper_mark_eV": -0.5}}, "shares_within_0.3_eV_of_the_valence_band_top_percent": {"O 2p": 91, "Fe 3d": 4, "Ni 3d": 3, "the rest": 2}, "shares_within_0.3_eV_of_the_conduction_band_bottom_percent": {"O 2p": 61, "Ni 3d": 34, "Fe 3d": 3, "P 3p": 1, "the rest": 2}, "shares_of_the_highest_filled_state_percent": {"O 2p": 89, "Fe 3d": 7, "Ni 3d": 1, "P 3p": 1, "the rest": 2}, "shares_of_the_lowest_empty_state_percent": {"O 2p": 61, "Ni 3d": 34, "Fe 3d": 3, "P 3p": 1, "the rest": 2}}, "structure": {"cell": {"a": 8.306, "b": 8.315, "c": 8.346, "alpha": 61.71, "beta": 62.09, "gamma": 62.06}, "sites": [["Ni", "1a", 0, 0, 0], ["Fe", "1a", 0.2096, 0.2013, 0.217], ["Fe", "1a", 0.3586, 0.3512, 0.3573], ["Fe", "1a", 0.5028, 0.4999, 0.505], ["Fe", "1a", 0.7107, 0.7057, 0.7131], ["Fe", "1a", 0.8544, 0.8556, 0.8615], ["P", "1a", 0.1051, 0.3991, 0.8108], ["P", "1a", 0.3051, 0.897, 0.6111], ["P", "1a", 0.4038, 0.8062, 0.1086], ["P", "1a", 0.606, 0.3046, 0.9103], ["P", "1a", 0.8078, 0.1017, 0.4058], ["P", "1a", 0.906, 0.6037, 0.3116], ["O", "1a", 0.0271, 0.2478, 0.8428], ["O", "1a", 0.1021, 0.9155, 0.763], ["O", "1a", 0.1074, 0.4466, 0.2993], ["O", "1a", 0.1793, 0.3435, 0.9696], ["O", "1a", 0.2487, 0.8561, 0.0325], ["O", "1a", 0.2622, 0.4074, 0.6114], ["O", "1a", 0.2977, 0.1001, 0.4561], ["O", "1a", 0.3417, 0.7454, 0.5358], ["O", "1a", 0.369, 0.9575, 0.1836], ["O", "1a", 0.4148, 0.602, 0.2646], ["O", "1a", 0.4502, 0.2931, 0.1111], ["O", "1a", 0.4629, 0.8442, 0.6868], ["O", "1a", 0.5276, 0.3591, 0.7544], ["O", "1a", 0.6041, 0.2584, 0.4229], ["O", "1a", 0.6088, 0.788, 0.9562], ["O", "1a", 0.689, 0.4531, 0.8702], ["O", "1a", 0.7485, 0.5305, 0.3563], ["O", "1a", 0.7558, 0.1009, 0.9226], ["O", "1a", 0.792, 0.9474, 0.6108], ["O", "1a", 0.8486, 0.0336, 0.2495], ["O", "1a", 0.8643, 0.6766, 0.4667], ["O", "1a", 0.9204, 0.7574, 0.109], ["O", "1a", 0.9545, 0.602, 0.7978], ["O", "1a", 0.9623, 0.1756, 0.3678]], "relaxed_in": "r²SCAN+U (U = 2.4 eV on Ni and 2.5 eV on Fe)", "starting_structure": "a calculated one from the Materials Project"}, "ground_state": {"method": "r²SCAN+U", "program": "our DFT code", "energy_above_hull_meV_per_atom": 71, "magnetic_order": "antiferromagnetic", "kind_of_order_is_decided_in_this_method": false}, "notes_on_the_results": {"notes": ["The remaining notes are on the crystal's structure and ground state.", "The crystal's relaxation began in space group R3 with 36 atoms in the primitive cell, and didn't keep that symmetry.", "The magnetic order is undecided, since the runs disagree on how the lowest states rank.", "Against the structure on which the magnetic orders were first compared, the lowest one's relaxation shifts atoms by up to 0.13 Å.", "The electrons with a U may settle in several states, and this is the lowest that a search found in this cell."]}, "run_times": {"this_property": ["Our DFT code, r²SCAN+U single point with density of states (72 atoms, 48 k-points, 245-point k-mesh for the density of states, spin-polarised): 33 min on 16 vCPUs (AMD EPYC)."]}}